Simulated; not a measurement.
{"material": "amorphous Zr₅₄La₄₆ oxide", "family": "amorphous high-κ oxides", "design": {"base": "Zr", "second": "La", "second_percent": 46, "third": null, "third_percent": 0, "fourth": null, "fourth_percent": 0, "nitrogen": 0}, "nominal_atomic_percent": {"La": 16.61, "O": 63.9, "Zr": 19.49}, "method": "One cell of this glass, which learned potentials quenched from the melt and DFT then relaxed. One cell's values scatter about the glass's. Springs kept the hot anions from pairing. So fast a quench leaves more disorder than a real glass has, and the composition may really crystallise or unmix. VASP then calculated the cells in r²SCAN+rVV10 at one k-point, without spin. A cell counts as relaxed if no force is over 0.15 eV/Å. A learned potential proposes how the ions follow a strain or a field, and directions in which it slides are pinned. That can leave one cell's modulus a fifth too high. The moduli are Voigt's averages, an upper bound. Neighbours are counted within 1.32 times the cation's usual distance to its three nearest anions, and their means are over the cations. The mean bond length averages each kind of bond's median. The formation energy is from the elements' crystals and molecules, whose runs had their own cutoff and k-meshes, with no correction. The electrons' responses are plain r²SCAN's. The spectrum is of independent electrons on a finer mesh, with the empty bands raised by HSE06's shift. Tauc's line is fitted where α is 30,000 to 200,000 per cm, and no gap is given where it ends well below the cells' lowest transitions. The index is at 633 nm, from ε∞ in a finite field, with that spectrum's dispersion.", "check_against_measurements": {"summary": "Against measurements on dense films and bulk glasses of oxides and oxynitrides, this method's mean error, and its root-mean-square error in a change, were: density 1% low and 5% (45 cases); Young's modulus 18% low and 21% (29 cases); index 1% high and 3% (34 cases); dielectric constant κ 3% low and 37% (76 cases); Tauc gap 13% low and 23% (31 cases, and 1 with no value). Over amorphous materials of all sorts, they were 1% high and 2% for 50 bond lengths, and 1% high and 13% for 53 coordination numbers. No formation energy or thermal conductivity was compared.", "properties": {"density": {"bar": "met", "least_change_taken_as_resolved": "12%"}, "Young's modulus": {"bar": "missed, with an error in a change of 21% (23% among films), against a bar of 11% and 64% for predicting no change", "least_change_taken_as_resolved": "26%"}, "refractive index": {"bar": "missed, with an error in a change of 4.1% among films, against a bar of 3.5% and 19% for predicting no change", "least_change_taken_as_resolved": "7%"}, "dielectric constant κ": {"bar": "missed, with an error in a change of 37% (45% among films), against a bar of 15% and 90% for predicting no change", "least_change_taken_as_resolved": "57%"}, "Tauc gap": {"bar": "missed, with an error in a change of 23%, against a bar of 9% and 39% for predicting no change", "least_change_taken_as_resolved": "26%"}, "mean bond length": {"bar": "missed, with an error in a change of 2.7% among films, against a bar of 2% and 22% for predicting no change", "least_change_taken_as_resolved": "4%"}, "mean coordination number": {"bar": "missed, with an error in a change of 13% (15% among films), against a bar of 10% and 69% for predicting no change", "least_change_taken_as_resolved": "17%"}}}, "known_limit": "In the comparison with measurements, five of nine films with much La or Zr had a calculated κ of 1.6 to 1.8 times the measured one, though two of LaLuO₃ had a third too little. So a rise in κ that comes from adding either may not be real.", "atoms_in_the_cell": {"La": 16, "O": 62, "Zr": 19}, "density_g_per_cm3": 5.789, "youngs_modulus_gpa": 100.511, "mean_coordination": 6.543, "mean_bond_length_angstrom": 2.303, "formation_energy_ev_per_atom": -3.713, "bulk_modulus_gpa": 103.663, "shear_modulus_gpa": 37.549, "failures": [], "structure_from_the_learned_potential": {"cubic_cell_side_angstrom": 11.246, "positions_angstrom": {"La": [[5.797, 9.352, 7.473], [5.781, 0.452, 0.064], [6.625, 10.85, 3.672], [7.475, 5.821, 0.394], [0.37, 7.368, 0.034], [5.571, 5.241, 7.84], [8.733, 7.481, 8.126], [5.978, 6.754, 4.638], [0.228, 6.994, 5.711], [4.145, 1.385, 8.053], [3.415, 1.897, 2.758], [0.577, 1.952, 6.473], [9.165, 9.802, 0.56], [0.61, 10.759, 2.681], [7.919, 0.818, 8.333], [3.193, 5.826, 2.315]], "O": [[11.212, 3.567, 8.039], [2.083, 8.305, 5.677], [8.245, 6.842, 4.622], [8.126, 0.357, 10.85], [5.179, 2.598, 1.137], [8.168, 9.766, 7.066], [5.452, 9.265, 5.066], [10.973, 8.801, 1.868], [6.591, 5.411, 2.673], [0.661, 5.286, 10.354], [2.05, 3.035, 10.129], [8.161, 2.633, 9.769], [5.84, 11.119, 9.085], [2.819, 7.464, 0.559], [0.817, 5.369, 1.823], [2.397, 3.415, 7.135], [9.654, 5.632, 6.93], [8.267, 3.036, 7.109], [6.81, 4.778, 5.75], [11.069, 11.053, 10.669], [10.516, 3.119, 2.209], [4.837, 10.856, 2.079], [6.324, 6.754, 9.799], [4.199, 5.903, 6.045], [7.968, 3.217, 4.125], [10.323, 5.782, 3.997], [1.822, 5.497, 4.474], [6.665, 7.222, 7.035], [8.86, 5.595, 9.59], [7.833, 3.659, 1.004], [3.731, 1.144, 10.529], [5.064, 8.877, 0.036], [2.763, 3.782, 1.292], [3.533, 5.259, 9.451], [1.499, 6.442, 7.688], [10.829, 8.913, 7.157], [3.691, 8.229, 3.177], [5.2, 3.076, 9.275], [7.671, 1.471, 2.237], [2.215, 10.413, 0.784], [4.823, 5.424, 0.444], [10.254, 0.297, 7.49], [9.264, 7.058, 1.163], [4.324, 4.096, 3.647], [2.662, 11.055, 3.982], [9.917, 0.516, 1.955], [10.459, 2.982, 10.655], [3.535, 9.998, 6.949], [7.995, 9.115, 2.657], [10.877, 0.525, 4.675], [4.16, 7.76, 8.507], [8.356, 0.506, 4.951], [1.325, 1.666, 1.222], [5.663, 1.854, 3.975], [10.354, 8.901, 4.493], [1.828, 2.868, 4.359], [4.834, 3.184, 6.443], [6.153, 0.873, 6.709], [10.37, 3.294, 4.976], [1.539, 0.446, 8.625], [1.46, 8.877, 9.356], [9.905, 8.762, 9.822]], "Zr": [[3.439, 9.506, 4.881], [9.355, 7.702, 3.092], [6.586, 2.557, 5.703], [0.365, 4.245, 3.588], [11.213, 10.204, 8.852], [3.696, 9.271, 1.404], [9.377, 3.894, 8.78], [2.453, 8.295, 7.752], [9.41, 1.727, 3.621], [0.757, 3.701, 0.538], [8.792, 4.861, 5.292], [3.288, 4.245, 5.405], [1.743, 0.774, 10.709], [4.053, 3.594, 10.836], [8.959, 2.085, 0.449], [1.65, 4.638, 8.68], [9.737, 10.303, 5.868], [4.444, 7.04, 10.434], [6.485, 3.379, 2.575]]}}, "structure_relaxed_by_dft": {"cubic_cell_side_angstrom": 11.238, "positions_angstrom": {"La": [[5.778, 9.334, 7.458], [5.751, 0.41, 0.049], [6.639, 10.835, 3.692], [7.426, 5.842, 0.383], [0.391, 7.36, 0.048], [5.564, 5.198, 7.844], [8.659, 7.432, 8.151], [5.931, 6.73, 4.639], [0.264, 6.988, 5.713], [4.127, 1.359, 8.025], [3.435, 1.881, 2.744], [0.561, 1.957, 6.492], [9.156, 9.778, 0.57], [0.622, 10.791, 2.608], [7.901, 0.791, 8.327], [3.222, 5.808, 2.304]], "O": [[11.196, 3.595, 8.016], [2.153, 8.252, 5.651], [8.196, 6.785, 4.562], [8.087, 0.313, 10.867], [5.188, 2.599, 1.122], [8.199, 9.723, 7.068], [5.466, 9.243, 5.067], [10.996, 8.766, 1.905], [6.522, 5.425, 2.64], [0.603, 5.281, 10.344], [2.029, 3.05, 10.119], [8.138, 2.581, 9.799], [5.803, 11.074, 9.071], [2.826, 7.476, 0.565], [0.826, 5.369, 1.822], [2.398, 3.4, 7.149], [9.649, 5.685, 6.902], [8.263, 3.0, 7.139], [6.803, 4.742, 5.767], [11.092, 11.05, 10.727], [10.522, 3.118, 2.207], [4.876, 10.843, 2.102], [6.317, 6.842, 9.764], [4.187, 5.858, 6.062], [7.973, 3.237, 4.12], [10.331, 5.783, 3.994], [1.828, 5.475, 4.478], [6.65, 7.199, 7.017], [8.729, 5.526, 9.559], [7.838, 3.683, 1.003], [3.741, 1.219, 10.495], [5.085, 8.876, 0.072], [2.768, 3.776, 1.275], [3.527, 5.26, 9.433], [1.489, 6.482, 7.729], [11.037, 9.024, 7.118], [3.745, 8.169, 3.189], [5.219, 3.1, 9.24], [7.681, 1.5, 2.255], [2.29, 10.453, 0.773], [4.833, 5.432, 0.398], [10.217, 0.332, 7.522], [9.224, 7.1, 1.127], [4.332, 4.085, 3.642], [2.666, 10.999, 3.887], [9.895, 0.524, 1.956], [10.449, 2.955, 10.644], [3.514, 10.059, 6.916], [7.998, 9.129, 2.662], [10.889, 0.503, 4.675], [4.092, 7.807, 8.502], [8.357, 0.539, 4.973], [1.328, 1.67, 1.23], [5.671, 1.847, 3.963], [10.285, 8.834, 4.547], [1.839, 2.84, 4.365], [4.821, 3.129, 6.416], [6.154, 0.836, 6.694], [10.367, 3.295, 4.971], [1.542, 0.463, 8.614], [1.45, 8.913, 9.42], [9.863, 8.796, 9.776]], "Zr": [[3.451, 9.496, 4.867], [9.34, 7.686, 3.089], [6.6, 2.532, 5.693], [0.379, 4.237, 3.592], [11.19, 10.221, 8.879], [3.717, 9.257, 1.44], [9.359, 3.838, 8.809], [2.384, 8.38, 7.75], [9.413, 1.733, 3.627], [0.75, 3.702, 0.545], [8.789, 4.875, 5.283], [3.288, 4.204, 5.405], [1.75, 0.799, 10.695], [4.054, 3.577, 10.803], [8.936, 2.068, 0.465], [1.641, 4.654, 8.671], [9.766, 10.303, 5.88], [4.429, 7.066, 10.401], [6.479, 3.384, 2.559]]}}, "run_times": ["melt and quench on the learned potential PET-MAD-S 1.6 (with VASP's single points, to correct its pressure), 6 runs (97 atoms): 7,122 to 10,322 s each on 4 vCPUs (AMD EPYC).", "r²SCAN+rVV10 relaxation in VASP, 6 runs (97 atoms): 378 to 1,257 s each on 16 vCPUs (AMD EPYC, Intel Xeon).", "r²SCAN response to a field in VASP, 4 runs (97 atoms): 1,916 to 4,504 s each on 16 vCPUs (AMD EPYC, Intel Xeon).", "r²SCAN+rVV10 force constants in VASP, 4 runs (97 atoms): 685 to 1,933 s each on 16 vCPUs (AMD EPYC, Intel Xeon).", "r²SCAN+rVV10 elastic constants in VASP, 6 runs (97 atoms): 959 to 2,558 s each on 16 vCPUs (AMD EPYC, Intel Xeon).", "HSE06 levels in VASP, 4 runs (97 atoms): 338 to 555 s each on 16 vCPUs (AMD EPYC, Intel Xeon).", "r²SCAN optical spectrum in VASP, 4 runs (97 atoms): 772 to 1,890 s each on 16 vCPUs (AMD EPYC, Intel Xeon)."]}